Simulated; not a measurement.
{"formula": "ZnSe", "space_group": "F-43m", "property": "phonon-limited carrier mobility", "of": {"carriers": "holes"}, "method": {"name": "Iterated Boltzmann equation with all phonons and electron–phonon matrix elements in PBEsol at the structure given, dipoles and quadrupoles included, on bands that our own script fitted to HSE06's, with spin–orbit coupling in the bands but not in the permittivities", "program": "ABINIT 10.8.3, and our DFT code for HSE06's bands", "known_error": "It leaves out defects, dopants and two-phonon scattering, and in our tests on ten mobilities it gave 0.7 to 3.2 times the measured value, and typically 1.7 times."}, "notes": ["The remaining notes are on the crystal's structure and ground state.", "The gap in r²SCAN is typically 20 to 30% too narrow, by our tests."], "values": {"drift_mobility_300K_cm2_per_V_s": 81, "weighted_mobility_300K_cm2_per_V_s": 80, "diffusion_coefficient_300K_cm2_per_s": 2.1, "momentum_relaxation_time_300K_fs": 31, "acoustic_branches_share_of_resistance_to_nearest_5_percent": 5, "conductivity_mass_300K_in_electron_masses": 0.66, "density_of_states_mass_of_all_valleys_300K_in_electron_masses": 0.99, "effective_density_of_states_300K_1e19_per_cm3": 2.5, "modelled_seebeck_coefficient_at_1e18_per_cm3_300K_microvolt_per_K": 450, "modelled_highest_power_factor_300K_microwatt_per_cm_K2": 9.8, "electronic_permittivity": 6.2, "static_permittivity": 9.3, "highest_phonon_energy_meV": 31}, "structure": {"cell": {"a": 5.666}, "sites": [["Zn", "4a", 0, 0, 0], ["Se", "4c", 0.25, 0.25, 0.25]], "relaxed_in": "r²SCAN", "starting_structure": "a measured one from the Crystallography Open Database"}, "measured": ["The measured hole mass is 0.57 mₑ, for the heavy hole along [100] (quoted by Karazhanov et al., arXiv:cond-mat/0608107, 2006).", "The measured static permittivity is 8.8, extrapolated to 0 K, from low-frequency capacitance (Strzalkowski et al., Applied Physics Letters, 1976).", "The measured electronic permittivity is 5.9 (quoted by Riemelmoser et al., Nature Communications, 2026).", "The measured hole mobility is about 50 cm²/(V s), at room temperature, by time of flight (Heaton et al., Applied Physics Letters, 1972).", "A static permittivity can change greatly with temperature where a phonon is soft.", "Defects scatter too, so a real sample's value tends to lie below a perfect crystal's."], "ground_state": {"method": "r²SCAN", "program": "our DFT code", "energy_above_hull_meV_per_atom": 0, "magnetic_order": "none"}, "notes_on_the_results": {"notes": ["The holes lie in one valley at Γ. The band nearest the gap holds 93% of the holes, and the next bands hold the rest.", "The permittivities are PBEsol's, with its gap widened by 1.24 eV, as much as HSE06 widens it between PBEsol's edges. 1/ε∞ − 1/ε₀, together with the polar phonons' energy, sets how strongly those of long wavelength scatter. At shorter wavelengths the scattering keeps more of PBEsol's own screening.", "The Seebeck coefficient and the power factor are from a model with these carriers alone, in which the conductivity is a power of the energy, fitted to the Boltzmann equation's solution. The power factor is the highest within the doping that the model covers, at about 3 × 10¹⁹ per cm³. The model leaves out scattering by dopants, screening by their carriers, and phonon drag. In our tests on 19 samples of seven crystals, within the doping that it covers, it gave 0.3 to 1.4 times the measured Seebeck coefficients, and typically 0.8 times. It gave 1.2 to 6 times four measured power factors. With a third as many wavevectors the power factor is 19% higher. On that mesh the mobility changes the other way, so the difference comes from the model's fitted exponent or the density-of-states mass.", "With PBEsol's own bands (conductivity mass 0.72 mₑ) and electronic permittivity (7.5), the mobility would be about 1.2 times as high. With a third as many wavevectors for the carriers, the mobility is 9% lower, so a finer mesh would probably raise it further."]}, "run_times": {"this_property": ["ABINIT, PBEsol search for band valleys with its ground state (2 atoms, bands with spin–orbit coupling): 96 s on 32 vCPUs (AMD EPYC).", "ABINIT, PBEsol DFPT electron–phonon coupling with its ground state and iterative Boltzmann mobilities (2 atoms, 4×4×4 q-mesh, k-meshes up to 58×58×58 near the band edge, bands with spin–orbit coupling): 16 min on 32 vCPUs (AMD EPYC)."]}}